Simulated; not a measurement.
{"formula": "Mg2SiO4", "space_group": "I-42d", "property": "elastic stiffness", "method": {"name": "r²SCAN, from the stresses under strains of about 1% with the atoms relaxed, at 0 K", "program": "dft", "known_error": "In our tests of r²SCAN on semiconductors and insulators without moments, the bulk modulus was typically 6% from the measured one (167 crystals), and the shear modulus 4%, mostly too high (57)."}, "notes": ["The constants are the independent ones, in Voigt's notation, with x along a and y in the plane of a and b.", "The first three moduli are a polycrystal's, as Hill's means of Reuss's and Voigt's bounds, and they give the sound speeds and the Debye temperature. The hydrostatic bulk modulus is a single crystal's, in the limit of zero pressure. The minimum conductivity is Cahill's estimate of what vibrations alone would carry in the same solid fully disordered, at high temperature, and isn't the crystal's.", "An elastically stable crystal can still have unstable vibrations.", "The remaining notes are on the crystal's structure and ground state.", "The gap in r²SCAN is typically 20 to 30% too narrow, by our tests."], "structure": {"cell": {"a": 6.933, "c": 6.442}, "sites": [["Mg", "8d", 0.3146, 0.25, 0.125], ["Si", "4a", 0, 0, 0], ["O", "16e", 0.016, 0.1992, 0.8652]], "relaxed_in": "r²SCAN", "starting_structure": "a calculated one from the Alexandria database"}, "values": {"bulk_modulus_GPa": 59.5, "shear_modulus_GPa": 40.3, "young_modulus_GPa": 98.7, "poisson_ratio": 0.22, "elastically_stable": true, "elastic_constants_GPa": {"C11": 122, "C12": 82.7, "C13": 24.3, "C33": 73.4, "C44": 60.8, "C66": 37.9}, "density_g_per_cm3": 3.02, "hydrostatic_bulk_modulus_GPa": 54.4, "bulk_modulus_bounds_GPa": [54.4, 64.5], "shear_modulus_bounds_GPa": [36.3, 44.4], "universal_anisotropy_index": 1.3, "bulk_over_shear_modulus": 1.47, "young_moduli_along_x_y_z_GPa": [65.6, 65.6, 67.6], "linear_compressibilities_along_x_y_z_per_TPa": [3.54, 3.54, 11.3], "longitudinal_sound_speed_km_per_s": 6.13, "transverse_sound_speed_km_per_s": 3.66, "mean_sound_speed_km_per_s": 4.05, "debye_temperature_K": 541, "minimum_lattice_thermal_conductivity_W_per_m_K": 1.5}, "measured": ["Measured on Mg2SiO4 (forsterite, Pnma): Debye temperature 763 K.", "Measured on Mg2SiO4 (forsterite, Pnma): Debye temperature 768 K (calorimetric, low-temperature heat capacity).", "Measured on Mg2SiO4 (orthorhombic, Pnma): Poisson's ratio 0.239 (polycrystal, 293 K).", "Measured on Mg2SiO4 (orthorhombic, Pnma): Poisson's ratio 0.239 (293 K, polycrystal average from single-crystal data).", "Measured on Mg2SiO4 (Pnma): Poisson's ratio 0.241 (295 K, Voigt-Reuss-Hill average of measured elastic constants).", "Measured on Mg2SiO4 (orthorhombic, Pnma): Young's modulus 201 GPa (polycrystal, 293 K, isotropic average from single-crystal data).", "Measured on Mg2SiO4 (orthorhombic, Pnma): Young's modulus 201 GPa (293 K, polycrystal average from single-crystal data).", "Measured on Mg2SiO4 (forsterite, Pnma): bulk modulus 128.8 GPa (298 K, adiabatic, resonance ultrasonic spectroscopy).", "Measured on Mg2SiO4 (forsterite, Pnma): bulk modulus 125 GPa (300 K).", "Measured on Mg2SiO4 (forsterite, Pnma): bulk modulus 128.6 GPa (298 K, adiabatic).", "Measured on Mg2SiO4 (forsterite, Pnma): density 3.22 g/cm³ (specific gravity).", "Measured on Mg2SiO4 (forsterite, Pnma): density 3.27 g/cm³ (single crystal, synthetic, grown from boric acid flux).", "Measured on Mg2SiO4 (olivine, Pnma): density 3.22 g/cm³.", "Measured on Mg2SiO4 (forsterite, Pnma): longitudinal speed of sound 8.57 km/s (298 K, isotropic average from elastic moduli).", "Measured on Mg2SiO4 (Pnma): longitudinal speed of sound 8.58 km/s (300 K, isotropic average, from elastic constants).", "Measured on Mg2SiO4 (β): longitudinal speed of sound 9.69 km/s (298 K, isotropic average from elastic moduli).", "Measured on Mg2SiO4 (Pnma): mean speed of sound 5.553 km/s (measured elastic constants).", "Measured on Mg2SiO4 (olivine, Pnma): shear modulus 81.2 GPa (single crystal, 298 K, Hill average of single-crystal constants, resonance).", "Measured on Mg2SiO4 (gamma): shear modulus 119 GPa.", "Measured on Mg2SiO4 (forsterite, Pnma): transverse speed of sound 5 km/s (298 K, isotropic average from elastic moduli).", "Measured on Mg2SiO4 (olivine, Pnma): transverse speed of sound 5.018 km/s (single crystal, 298 K, Hill average of single-crystal constants, resonance).", "Measured on Mg2SiO4 (forsterite (olivine), Pnma): transverse speed of sound 5.02 km/s."], "ground_state": {"method": "r²SCAN", "program": "dft", "energy_above_hull_meV_per_atom": 59, "magnetic_order": "none"}, "notes_on_the_results": {"notes": ["The remaining notes are on the crystal's structure and ground state.", "The crystal lies 59 meV per atom above another structure of this formula, a measured one (COD 9014297) in space group Pnma."]}, "run_times": {"this_property": ["r²SCAN relaxation in a fixed cell for the elastic constants, 4 runs (14 atoms, 5×5×5 k-mesh): from 10 s to 12 s (both of those: 5 steps) on 16 vCPUs (Intel Xeon), summing to 45 s.", "r²SCAN relaxation in a fixed cell for the elastic constants (14 atoms, 5×5×5 k-mesh, 2 steps): 20 s on 4 vCPUs (Intel Xeon).", "Together these used 13 vCPU-minutes."]}}